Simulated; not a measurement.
{"formula": "HoPt2", "space_group": "Fd-3m", "property": "relaxed structure and ground state", "method": {"name": "OFR2", "program": "VASP 6.6.1", "in_general": "The crystal is relaxed with density functional theory in VASP, a plane-wave PAW code, using OFR2, a meta-GGA functional that takes the density's Laplacian in place of the orbitals' kinetic energy, with spin. DFT starts from a learned potential's guess (PET-MAD or PET-OMat) where that lies near the starting structure, and from the starting structure too where the guess goes far. A few collinear magnetic orders are tried wherever a moment survives, and the relaxation keeps the starting symmetry unless such an order lowers it. All this is at 0 K, for perfectly ordered crystals, without zero-point energy, spin–orbit coupling, a Hubbard U or long-range dispersion forces. VASP gives the energies, forces and stresses, and our own optimiser moves the atoms and the cell, with the stress corrected for the finite cutoff. In our tests 14 of 17 magnets with up to four atoms gave a result, for 4 to 38 core-hours each, and most larger ones hadn't after three hours on 16 CPUs. Its stress missed its energy's slope by enough to move the volumes of elemental H, Mn and Fe by 4 to 5%, and its forces on Zr were noisy by up to 0.08 eV/Å. Two elements that it doesn't take here converged in it to energies that seem too low by over 0.1 eV per atom, and a compound could do the same.", "caveats": ["Holding 4f in the core can leave false steps in formation energy against La and Lu, which keep it in the valence. We haven't measured them in OFR2. A frozen 4f shell overstates the lanthanides' contraction. In our r²SCAN tests against measured cells, insulators' volumes were typically 2% too large with Pr or Nd and 1 to 2% too small with Dy to Tm, against 0.5% too large with Y, La or Lu.", "In our tests this functional took one or more elements, which it isn't run on, to energies that seem too low by over 0.1 eV per atom. A compound could do the same.", "Our PAW files hold the 4f electrons of Ho in the core, as those of a trivalent ion, so its 4f moments and levels are left out unless a method treats that shell by name."]}, "notes": ["Ho is calculated as trivalent, with its 4f electrons held in the core, so their moment and levels are left out.", "Holding 4f in the core can leave false steps in formation energy against La and Lu, which keep it in the valence. We haven't measured them in OFR2. A frozen 4f shell overstates the lanthanides' contraction. In our r²SCAN tests against measured cells, insulators' volumes were typically 2% too large with Pr or Nd and 1 to 2% too small with Dy to Tm, against 0.5% too large with Y, La or Lu."], "values": {"volume_Å3_per_atom": 18.13, "density_g_per_cm3": 16.95, "formation_energy_eV_per_atom": -1.156, "band_gap_eV": 0.0, "magnetic_order_without_4f_moments": "none"}, "structure": {"origin_choice": 2, "cell": {"a": 7.577}, "sites": [["Ho", "8a", 0.125, 0.125, 0.125], ["Pt", "16d", 0.5, 0.5, 0.5]], "relaxed_in": "OFR2", "starting_structure": "a measured one from the Crystallography Open Database", "before_relaxation": {"space_group": "Fd-3m", "origin_choice": 2, "cell": {"a": 7.586}, "sites": [["Ho", "8a", 0.125, 0.125, 0.125], ["Pt", "16d", 0.5, 0.5, 0.5]]}}, "measured": ["Measured at an unlisted temperature: a = 7.586 Å (Transactions of the Metallurgical Society of AIME 236, 1509, 1966; COD 1537883). The relaxed volume is 0.4% smaller."], "notes_on_the_results": {"notes": ["Relaxed HoPt₂: space group Fd-3m, 6 atoms in the primitive cell, 18.13 Å³ per atom, 16.95 g/cm³", "Neighbours: Ho has 12 Pt at 3.14 Å and 4 Ho at 3.28 Å. Pt has 6 Pt at 2.68 Å and 6 Ho at 3.14 Å [icosahedron].", "Formation energy: −1.156 eV per atom, from hcp Ho (space group P6_3/mmc) and fcc Pt (space group Fm-3m).", "Magnetism: no moments. No lower state came from starting with parallel spins. Ho's 4f moment is left out, since its 4f electrons are held in the core.", "Band gap (OFR2): none, so it is a metal. The density of states at the Fermi level, averaged over about 0.1 eV, is 0.52 per eV per atom."]}, "run_times": {"this_calculation": ["The learned potential PET-OMat, first guess at the structure, which DFT may not use (6 atoms): 7 s on 4 vCPUs (AMD EPYC).", "VASP, OFR2 single point, 4 runs (6 atoms): from 43 s (6×6×6 k-mesh, light settings) to 85 s (432 k-points) on 4 vCPUs, summing to 4.5 min.", "The learned potential PET-OMat, finite-difference Hessian to precondition DFT's relaxation (6 atoms): 6 s on 4 vCPUs (AMD EPYC).", "VASP, OFR2 relaxation (6 atoms, 6×6×6 k-mesh, 2 steps): 3.5 min on 4 vCPUs (AMD EPYC).", "VASP, OFR2 single point with band energies (6 atoms, 432 k-points, bands at 45 k-points): 2.1 min on 4 vCPUs (Intel Xeon).", "Together these used 41 vCPU-minutes."]}}